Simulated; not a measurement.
{"formula": "La2GeSe", "space_group": "Pmmn", "property": "band gap", "method": {"name": "HSE06, without phonons or spin–orbit coupling", "program": "dft", "known_error": "In our tests HSE06 closed several narrow gaps, of up to 0.3 eV, and an optical one of 0.75 eV. A zero can also be false where the real crystal has a lower symmetry."}, "notes": ["The calculation keeps the crystal's symmetry, so it could miss a gap that needs orbitals or charges to order, or atoms to pair."], "caution": "The crystal's structure or ground state is in some doubt; see the notes after the results.", "values": {"band_gap_eV": 0.0}, "structure": {"origin_choice": 2, "cell": {"a": 4.384, "b": 6.159, "c": 8.783}, "sites": [["La", "2a", 0.25, 0.25, 0.1189], ["La", "2a", 0.25, 0.25, 0.6325], ["Ge", "2b", 0.25, 0.75, 0.1318], ["Se", "2b", 0.25, 0.75, 0.6219]], "relaxed_in": "r²SCAN+rVV10", "starting_structure": "a calculated one from the Alexandria database"}, "ground_state": {"method": "r²SCAN+rVV10", "program": "dft", "energy_above_hull_meV_per_atom": 11, "band_gap_eV": 0.0, "magnetic_order": "none"}, "notes_on_the_results": {"notes": ["The valence and conduction bands overlap, by at least 0.23 eV.", "The remaining notes are on the crystal's structure and ground state.", "Another structure of this formula, one from Alexandria in space group C2/c, lies 10 meV per atom below the crystal.", "The ground state's bands, in r²SCAN+rVV10, touch or overlap only slightly, and that functional can close a real gap."]}, "run_times": {"this_property": ["HSE06 single point with band energies (8 atoms, 90 k-points, bands at 13 k-points): 24 s on 16 vCPUs (AMD EPYC)."]}}